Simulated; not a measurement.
{"material": "amorphous SiO₂/largely crystalline HfO₂ with an oxide layer of 50% B and 50% Mo", "family": "dipole layers between amorphous silica and largely crystalline hafnia", "design": {"dopant": "Mo", "codopant": "B", "share": 50}, "added_cations_1e14_per_cm2": {"B": 3.63, "Mo": 3.63}, "method": "Learned potentials made this structure. NEP89 quenched the two films, and PET-MAD relaxed them, and then, with every mass set to 25 u, melted the middle of the stack at 5000 K, held it at 3200 K for 4.5 ps, cooled it to 1400 K in 9 ps and then to 100 K, and relaxed it. r²SCAN at 500 eV (PAW, Γ point, dipole correction) then relaxed it for up to 12 steps, towards 0.12 eV/Å. Atoms tagged 0 stayed where the potentials put them, and those tagged 2 moved as one body. The undoped stacks' and crystalline oxides' values were calculated beforehand in the DFT code, with the same PAW files. A threshold shift is the vacuum step of a blank, which is the same stack with a layer of HfO₂, less this stack's.", "check_against_measurements": "This method missed its check: for six elements, differences between mean shifts were 0.32 V off, where 0.25 was allowed and predicting no change gives 0.44. That supports a large change's direction, and not its size. The other quantities are unchecked. No measured shift was compared for B. No measured shift was compared for Mo.", "limits": "There is no silicon channel, gate metal or fixed charge, and the layer was put at the interface by hand. The potentials have no explicit long-range electrostatics. PET-MAD's energies favour large dipoles more than r²SCAN's do, so it probably exaggerates differences between layers. The slab's free faces can set its gap. The melt's height is fixed by an assumed volume for each oxide, which the added thickness mostly repeats.", "note": "This is one small glass. Its step scatters from glass to glass by 0.6 to 1.2 V, depending on the layer, so only the mean of many is a prediction. A state's shares are as the DFT code divides it among the atoms, and another division would give other shares.", "zero_of_the_shifts": "The blank only adds HfO₂ to HfO₂, which should shift nothing, yet its vacuum step lies 0.26 ± 0.05 V from that of the stack with no layer, for an unknown cause. So the zero of these shifts is unsure by about that much, and those from the blank were mostly more negative than the measured ones. This layer's mean shift is negative from the blank and positive from the stack with no layer, so the calculation doesn't show which way it moves a threshold.", "threshold_shift_of_all_cells_V": {"mean": -0.224, "standard_error": 0.072, "cells": 122, "mean_from_the_stack_with_no_layer": 0.048}, "r2SCAN": {"vacuum_step_hafnia_less_silica_eV": -0.951, "slab_gap_eV": 3.002, "highest_filled_state_shares": {"Si": 0.0, "O": 0.95, "Hf": 0.05, "Mo": 0.0, "B": 0.0}, "lowest_empty_state_shares": {"Si": 0.0, "O": 0.39, "Hf": 0.01, "Mo": 0.58, "B": 0.01}, "threshold_shift_V": -0.011, "largest_force_left_eV_per_angstrom": 0.089, "dopants": {"B": {"effective_coordination_number": 2.95, "oxygen_bond_angstrom": 1.375, "share_of_its_oxygens_on_Si": 0.0, "share_of_its_oxygens_on_Hf": 0.67}, "Mo": {"effective_coordination_number": 3.76, "oxygen_bond_angstrom": 1.782, "share_of_its_oxygens_on_Si": 0.0, "share_of_its_oxygens_on_Hf": 0.44}}, "Si_O_Si_bridges": 48, "oxygens_on_one_Si": 0, "O_O_bonds": 0}, "structure_from_the_learned_potentials": {"cell_angstrom": [10.5, 10.5, 30.0], "elements": "Si O Si O O Si Si O Si O O O O Si O Si O O O O Si O Si O O Si Si Si O O O O Si O O Si O O O Si O O O Si O Si O O O O O O O Si Si O O O O O O O Si Si Si O Si O O Si O O Hf Hf Hf Hf Hf O O O Hf Hf O Hf Hf O O O O O O Hf O O O O O O Hf Hf O Hf O O O O O O Hf O O O Hf O Hf O Hf Hf O O O O O Hf O Hf O O O O O Hf Hf O Hf Hf O O O O O O O O Mo O O O O Mo B O B O O B O O O Mo O O O O O O O O Mo B", "tags": "11110010100100000000010111100001010100101010001010110011000111111111001122212222211122112112121211111212111212122212112122121212122112212111212211111111111111111111111111", "positions_angstrom": [[7.032, 4.752, 9.212], [5.132, 2.428, 11.971], [1.34, 0.914, 11.702], [1.137, 9.972, 12.472], [0.617, 8.298, 5.88], [5.634, 7.336, 8.561], [5.364, 4.018, 11.608], [6.863, 6.361, 9.01], [10.26, 9.181, 12.041], [8.092, 10.269, 7.956], [0.619, 5.64, 6.016], [5.038, 8.072, 9.866], [3.835, 1.949, 5.39], [0.667, 4.243, 6.846], [4.625, 6.351, 7.735], [8.202, 0.136, 6.362], [4.425, 3.103, 7.631], [7.179, 9.641, 5.55], [0.771, 4.534, 8.444], [8.822, 2.155, 8.591], [4.677, 1.736, 8.47], [5.699, 4.194, 10.001], [8.435, 2.931, 7.224], [2.535, 8.886, 9.773], [6.713, 4.559, 12.396], [2.947, 6.026, 11.62], [4.067, 1.336, 11.374], [1.352, 7.004, 6.476], [7.817, 1.752, 6.239], [5.42, 7.312, 5.388], [9.778, 3.491, 6.524], [10.398, 9.101, 10.402], [3.579, 0.453, 6.033], [8.238, 2.564, 12.335], [2.006, 3.444, 6.413], [3.839, 8.732, 10.733], [9.753, 10.49, 5.882], [1.272, 7.04, 8.109], [3.464, 7.569, 11.826], [5.799, 8.831, 5.955], [4.309, 10.194, 11.358], [2.869, 7.014, 5.927], [2.692, 1.614, 12.206], [7.788, 0.97, 9.005], [6.238, 1.427, 8.794], [0.658, 9.84, 6.378], [8.234, 4.386, 10.255], [2.009, 0.063, 5.823], [0.03, 6.233, 10.355], [0.725, 9.852, 7.987], [8.119, 0.693, 10.538], [9.088, 10.215, 12.568], [3.978, 0.544, 7.611], [3.627, 3.347, 6.236], [0.01, 6.175, 11.981], [1.455, 0.669, 10.102], [5.976, 8.555, 7.548], [4.214, 4.76, 5.637], [7.401, 4.099, 7.747], [1.542, 5.842, 12.454], [10.077, 7.656, 12.581], [3.886, 1.825, 9.852], [8.212, 4.133, 11.865], [1.164, 5.888, 9.25], [8.956, 1.194, 11.838], [4.089, 4.941, 12.016], [1.151, 9.697, 9.514], [9.419, 5.056, 12.456], [4.566, 9.791, 5.472], [4.319, 6.324, 6.132], [10.484, 1.772, 11.826], [2.567, 5.756, 10.052], [6.869, 4.388, 23.08], [9.457, 2.635, 24.178], [4.206, 9.638, 24.171], [10.387, 2.507, 17.027], [9.459, 9.635, 24.176], [8.31, 0.889, 24.604], [5.46, 6.136, 22.595], [2.738, 6.137, 22.791], [1.623, 4.388, 23.082], [5.177, 6.179, 20.554], [4.052, 0.861, 20.706], [10.432, 2.546, 20.406], [9.456, 6.134, 24.178], [5.5, 4.391, 24.555], [1.129, 2.247, 18.756], [1.597, 4.518, 20.806], [0.25, 7.89, 24.544], [4.024, 4.271, 20.981], [6.511, 9.662, 18.921], [1.623, 7.888, 23.075], [7.745, 7.826, 17.04], [8.308, 4.388, 24.606], [1.328, 9.607, 19.043], [0.249, 4.384, 24.552], [5.858, 5.437, 15.064], [1.308, 0.913, 20.956], [2.555, 7.88, 19.262], [2.584, 0.824, 19.31], [3.8, 9.648, 18.762], [6.872, 7.883, 23.076], [3.75, 2.636, 18.892], [2.736, 2.64, 22.794], [6.582, 0.881, 20.886], [4.379, 3.372, 16.148], [7.317, 4.605, 17.219], [0.211, 2.63, 22.596], [5.215, 2.585, 20.481], [7.99, 6.134, 22.784], [1.015, 6.383, 18.655], [5.457, 2.646, 22.595], [6.873, 0.888, 23.076], [2.736, 9.639, 22.783], [10.358, 9.651, 20.441], [5.499, 0.89, 24.543], [7.766, 0.853, 18.983], [5.246, 9.672, 20.45], [8.31, 7.881, 24.604], [9.433, 4.333, 20.644], [7.985, 2.64, 22.79], [3.059, 7.892, 24.601], [8.878, 6.167, 19.029], [4.206, 2.64, 24.181], [1.3, 7.798, 20.911], [1.62, 0.888, 23.077], [2.977, 7.884, 17.23], [3.059, 0.886, 24.602], [9.263, 0.938, 20.559], [0.208, 9.639, 22.591], [5.5, 7.888, 24.547], [7.788, 7.914, 19.22], [7.796, 4.425, 19.269], [3.059, 4.391, 24.612], [4.208, 6.138, 24.18], [10.368, 6.198, 20.429], [5.459, 9.634, 22.588], [6.585, 7.928, 20.938], [10.478, 0.535, 16.482], [6.583, 4.409, 20.941], [0.215, 6.133, 22.598], [8.997, 9.612, 18.891], [0.25, 0.883, 24.55], [7.982, 9.635, 22.794], [7.215, 4.56, 15.494], [6.576, 2.661, 19.048], [9.088, 2.67, 18.708], [0.097, 4.553, 17.374], [9.277, 7.914, 20.727], [3.069, 3.077, 17.129], [0.384, 9.894, 15.951], [6.72, 2.757, 15.246], [1.132, 5.26, 17.822], [8.915, 2.853, 15.706], [8.594, 5.896, 15.084], [7.756, 2.123, 15.987], [2.432, 4.779, 17.556], [10.052, 8.794, 15.632], [7.641, 1.179, 16.921], [8.534, 7.731, 15.494], [1.672, 2.76, 16.033], [4.092, 7.976, 20.615], [1.728, 9.657, 15.633], [7.493, 8.429, 14.389], [3.272, 5.91, 19.678], [4.596, 9.569, 15.697], [6.38, 6.183, 19.037], [3.012, 0.925, 17.218], [3.255, 9.603, 16.691], [2.894, 4.838, 20.445]]}, "structure_after_r2SCAN": {"cell_angstrom": [10.5, 10.5, 30.0], "elements": "Si O Si O O Si Si O Si O O O O Si O Si O O O O Si O Si O O Si Si Si O O O O Si O O Si O O O Si O O O Si O Si O O O O O O O Si Si O O O O O O O Si Si Si O Si O O Si O O Hf Hf Hf Hf Hf O O O Hf Hf O Hf Hf O O O O O O Hf O O O O O O Hf Hf O Hf O O O O O O Hf O O O Hf O Hf O Hf Hf O O O O O Hf O Hf O O O O O Hf Hf O Hf Hf O O O O O O O O Mo O O O O Mo B O B O O B O O O Mo O O O O O O O O Mo B", "tags": "11110010100100000000010111100001010100101010001010110011000111111111001122212222211122112112121211111212111212122212112122121212122112212111212211111111111111111111111111", "positions_angstrom": [[7.034, 4.752, 9.22], [5.166, 2.386, 11.936], [1.341, 0.922, 11.686], [1.161, 9.958, 12.411], [0.617, 8.298, 5.88], [5.634, 7.336, 8.561], [5.325, 3.978, 11.579], [6.863, 6.361, 9.01], [10.27, 9.183, 12.015], [8.092, 10.269, 7.956], [0.619, 5.64, 6.016], [5.031, 8.055, 9.866], [3.835, 1.949, 5.39], [0.667, 4.243, 6.846], [4.625, 6.351, 7.735], [8.202, 0.136, 6.362], [4.425, 3.103, 7.631], [7.179, 9.641, 5.55], [0.771, 4.534, 8.444], [8.822, 2.155, 8.591], [4.677, 1.736, 8.47], [5.698, 4.18, 9.992], [8.435, 2.931, 7.224], [2.528, 8.877, 9.773], [6.643, 4.582, 12.436], [2.918, 6.002, 11.622], [4.068, 1.309, 11.369], [1.352, 7.004, 6.476], [7.817, 1.752, 6.239], [5.42, 7.312, 5.388], [9.778, 3.491, 6.524], [10.388, 9.107, 10.377], [3.579, 0.453, 6.033], [8.221, 2.571, 12.346], [2.006, 3.444, 6.413], [3.83, 8.706, 10.738], [9.753, 10.49, 5.882], [1.272, 7.04, 8.109], [3.455, 7.535, 11.819], [5.799, 8.831, 5.955], [4.294, 10.171, 11.347], [2.869, 7.014, 5.927], [2.695, 1.617, 12.191], [7.788, 0.97, 9.005], [6.238, 1.427, 8.794], [0.658, 9.84, 6.378], [8.197, 4.392, 10.309], [2.009, 0.063, 5.823], [0.006, 6.207, 10.361], [0.725, 9.852, 7.987], [8.119, 0.707, 10.539], [9.099, 10.218, 12.556], [3.978, 0.544, 7.611], [3.627, 3.347, 6.236], [-0.01, 6.174, 11.991], [1.447, 0.683, 10.085], [5.976, 8.555, 7.548], [4.214, 4.76, 5.637], [7.401, 4.099, 7.747], [1.516, 5.813, 12.455], [10.087, 7.667, 12.554], [3.884, 1.817, 9.851], [8.18, 4.149, 11.924], [1.147, 5.89, 9.252], [8.952, 1.206, 11.84], [4.03, 4.863, 11.958], [1.153, 9.702, 9.512], [9.375, 5.087, 12.503], [4.566, 9.791, 5.472], [4.319, 6.324, 6.132], [10.48, 1.775, 11.829], [2.547, 5.763, 10.049], [5.521, 5.086, 22.542], [8.108, 3.333, 23.641], [2.858, 10.335, 23.634], [9.077, 3.186, 16.508], [8.11, 10.332, 23.638], [6.962, 1.586, 24.066], [4.112, 6.834, 22.058], [1.39, 6.835, 22.253], [0.274, 5.086, 22.545], [3.846, 6.87, 20.018], [2.719, 1.571, 20.178], [9.087, 3.241, 19.872], [8.108, 6.831, 23.64], [4.152, 5.088, 24.017], [-0.202, 2.941, 18.227], [0.259, 5.224, 20.264], [-1.098, 8.588, 24.007], [2.678, 4.968, 20.462], [5.177, 10.353, 18.393], [0.275, 8.586, 22.537], [6.345, 8.498, 16.502], [6.96, 5.086, 24.069], [0.005, 10.314, 18.505], [-1.099, 5.081, 24.015], [4.776, 6.098, 14.309], [-0.03, 1.616, 20.419], [1.225, 8.574, 18.721], [1.259, 1.536, 18.784], [2.474, 10.367, 18.234], [5.524, 8.58, 22.539], [2.417, 3.368, 18.368], [1.387, 3.338, 22.257], [5.244, 1.586, 20.343], [3.039, 4.125, 15.582], [6.041, 5.327, 16.613], [-1.137, 3.328, 22.059], [3.881, 3.298, 19.942], [6.642, 6.832, 22.247], [-0.31, 7.082, 18.111], [4.109, 3.344, 22.058], [5.525, 1.586, 22.539], [1.387, 10.336, 22.246], [9.027, 10.337, 19.898], [4.151, 1.587, 24.006], [6.434, 1.54, 18.46], [3.905, 10.371, 19.915], [6.961, 8.578, 24.066], [8.09, 5.03, 20.091], [6.637, 3.337, 22.252], [1.711, 8.589, 24.064], [7.556, 6.866, 18.47], [2.858, 3.337, 23.643], [-0.045, 8.5, 20.364], [0.272, 1.585, 22.539], [1.704, 8.595, 16.708], [1.711, 1.584, 24.065], [7.925, 1.629, 20.025], [-1.14, 10.337, 22.053], [4.152, 8.586, 24.01], [6.451, 8.604, 18.684], [6.455, 5.126, 18.698], [1.711, 5.089, 24.074], [2.86, 6.836, 23.643], [9.026, 6.891, 19.883], [4.11, 10.331, 22.05], [5.242, 8.612, 20.396], [9.135, 1.203, 15.995], [5.244, 5.109, 20.391], [-1.133, 6.831, 22.06], [7.67, 10.297, 18.358], [-1.099, 1.58, 24.013], [6.634, 10.333, 22.257], [6.066, 5.199, 14.883], [5.24, 3.366, 18.498], [7.761, 3.356, 18.171], [-1.219, 5.231, 16.86], [7.935, 8.602, 20.19], [1.759, 3.786, 16.584], [-0.907, 10.547, 15.536], [5.398, 3.421, 14.749], [-0.181, 5.95, 17.292], [7.598, 3.511, 15.162], [7.48, 6.576, 14.613], [6.425, 2.778, 15.461], [1.116, 5.487, 17.016], [8.833, 9.367, 15.39], [6.322, 1.843, 16.4], [7.311, 8.376, 15.059], [0.348, 3.464, 15.506], [2.756, 8.676, 20.073], [0.419, 10.381, 15.137], [6.446, 9.108, 13.826], [1.942, 6.611, 19.146], [3.282, 10.299, 15.149], [5.047, 6.862, 18.494], [1.726, 1.647, 16.694], [1.968, 10.315, 16.173], [1.559, 5.539, 19.908]]}, "run_times": ["melt and quench of 2 cells with the learned potential PET-MAD, 64 runs (170 atoms): 2,168 to 5,358 s each on 4 vCPUs (AMD EPYC, Intel Xeon).", "r²SCAN relaxation, 128 runs (170 atoms): 112 to 1,341 s each on 16 vCPUs (AMD EPYC, Intel Xeon).", "HSE06 single point, 4 runs (170 atoms): 652 to 922 s each on 16 vCPUs (AMD EPYC, Intel Xeon)."]}